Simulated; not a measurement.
{"formula": "TlAg2MnBr6", "space_group": "R3", "property": "magnetic ground state among collinear orders", "method": {"name": "r²SCAN+U+rVV10 (U = 1.7 eV on Mn)", "program": "dft", "known_error": "On oxides and halides with a U in our tests, it told rightly whether a magnet has a net moment or is an antiferromagnet in 158 of 184, missed measured ordered moments by 0.3 μB on average, and gave an order to 10 of 11 that really have none. Its competing phases and elements may have used any of our builds. Put on one zero, their energies agreed within 0.13 meV per atom in nine of ten, but about one magnetic run in fifty ended in another state."}, "notes": ["The moments are spins alone, and a site's is that within a sphere whose radius is about 0.4 of its atom's shortest bond.", "A label such as Ag1 counts that element's sites, in the structure's order.", "The values with spin–orbit coupling rest on a further run, with no atom moved and the spins started along c. All the others leave it out."], "caution": "Some of these results are doubtful; see the notes after them.", "values": {"magnetic_order": "antiferromagnetic", "kind_of_order_is_decided_in_this_method": false, "net_moment_μB_per_formula_unit": 0.0, "site_moments_μB": {"Ag1": [0.09, -0.09], "Ag2": [0.05, -0.05], "Mn": [4.55, -4.55], "Br2": [0.07, -0.07]}, "with_spin_orbit": {"sizes_of_spin_moments_μB": {"Mn": 4.55}}, "without_it_on_the_same_k_points": {"sizes_of_spin_moments_μB": {"Mn": 4.55}}, "list_of_orders": [{"order": "parallel spins", "energy_meV_per_magnetic_atom": 0}, {"order": "the ground state's order (spins opposed in none of the Mn–Mn pairs at 7.09 Å and all at 7.67 Å)", "energy_meV_per_magnetic_atom": 6.4}, {"order": "spins opposed in 2/3 of the Mn–Mn pairs at 7.09 Å and none at 7.67 Å", "energy_meV_per_magnetic_atom": 14.1}, {"order": "spins opposed in 2/3 of the Mn–Mn pairs at 7.09 Å and all at 7.67 Å", "energy_meV_per_magnetic_atom": 14.4}]}, "structure": {"cell": {"a": 7.086, "c": 19.5}, "sites": [["Tl", "3a", 0, 0, 0], ["Ag", "3a", 0, 0, 0.1922], ["Ag", "3a", 0, 0, 0.7097], ["Mn", "3a", 0, 0, 0.5227], ["Br", "9b", 0.0077, 0.3349, 0.4541], ["Br", "9b", 0.0886, 0.7464, 0.2786]], "relaxed_in": "r²SCAN+U+rVV10 (U = 1.7 eV on Mn)", "starting_structure": "a calculated one from the Alexandria database"}, "ground_state": {"method": "r²SCAN+U+rVV10", "program": "dft", "energy_above_hull_meV_per_atom": 60}, "notes_on_the_results": {"notes": ["By their coarse meshes of k-points, the list's energies can be several meV off.", "The crystal's relaxation moved far from the starting structure.", "The crystal's relaxation began in space group P1 with 10 atoms in the primitive cell, and ended within 0.03 Å of the higher symmetry of space group R3.", "The magnetic order is undecided, since the lowest states are too close to rank with confidence. One of them has a net moment of 4.6 μB per formula unit, and the values are for another. Spins are parallel out to 7.09 Å, and opposed in all of the Mn–Mn pairs at 7.68 Å and in all at 10.45 Å. The spins form alternating (001) layers, 6.5 Å apart. With its spins parallel, the net moment is 4.56 μB per formula unit, which counts the spin outside the spheres too.", "This is the lowest state found from 18 collinear starts. The list's distances and energies, per Mn, are from rougher runs with fewer k-points, on the structure relaxed from parallel spins. With the two compared states relaxed and with the full k-points, this state lies 2.1 meV per Mn below parallel spins.", "The electrons with a U may settle in several states, and this is the lowest that a search found in this cell.", "The crystal comes out as a metal with its U, which suits insulators: a U favours moments, and an order of charges or orbitals that would open a gap can be missed."]}}